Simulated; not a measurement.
{"formula": "K3LiPu2S6", "space_group": "C2/m", "property": "refractive index and optical absorption", "method": {"name": "r²SCAN+rVV10 by independent particles, moved to HSE06's gap, without excitons, local fields, phonons or spin–orbit coupling", "program": "dft", "known_error": "We have no test on magnets, and in our tests on 54 other crystals with direct gaps over 1.2 eV, it missed the refractive index measured below the gap by 3% on average."}, "notes": ["Spin–orbit coupling, which is left out, splits a partly filled f shell, and may change the gap and this spectrum markedly.", "The onsets share the error of HSE06's gap. We have no test on such magnets, and in our tests on four magnetic dioxides of actinides HSE06 missed the measured gap by 0.3 eV on average.", "Coordinates of k are in the reciprocal axes of the conventional cell.", "The remaining notes are on the crystal's structure and ground state.", "A partly filled 5f shell has several states in r²SCAN, and a calculation can end in one that is up to 0.1 eV per atom above the lowest, with another gap and another ranking of the magnetic orders.", "r²SCAN puts the filled 5f levels of plutonium too high and the empty ones too low, so the real gap may be much wider than r²SCAN's.", "r²SCAN+rVV10 can choose the wrong magnetic order, or give one to a crystal that really has none."], "caution": "Some of these results are doubtful; see the notes after them.", "values": {"refractive_index_at_long_wavelengths": 2.32, "electronic_permittivity": 5.39, "refractive_index_at_589_nm": 2.77, "refractive_index_at_589_nm_by_polarisation": {"nearly perpendicular to the ab plane": 2.28, "along b": 2.84, "at 3° from a": 3.14}, "birefringence_at_long_wavelengths": 0.318, "birefringence_at_589_nm": 0.856, "abbe_number": null, "onset_of_direct_absorption_at_1_per_μm_eV": 1.84, "onset_above_band_gap_eV": 0.19, "onset_of_direct_absorption_at_10_per_μm_eV": 2.13, "direct_absorption_at_589_nm_per_μm": 8.0, "efficiency_of_an_ideal_solar_cell_0.5_μm_thick_by_direct_absorption_percent": 23.2}, "structure": {"cell": {"a": 6.922, "b": 12.177, "c": 7.563, "beta": 108.02}, "sites": [["K", "2a", 0, 0, 0], ["K", "4g", 0, 0.3412, 0], ["Li", "2d", 0, 0.5, 0.5], ["Pu", "4h", 0, 0.1669, 0.5], ["S", "4i", 0.2208, 0, 0.6977], ["S", "8j", 0.2412, 0.3254, 0.7032]], "relaxed_in": "r²SCAN+rVV10", "starting_structure": "a calculated one from the Alexandria database"}, "ground_state": {"method": "r²SCAN+rVV10", "program": "dft", "energy_above_hull_meV_per_atom": 7, "magnetic_order": "ferromagnetic", "kind_of_order_is_decided_in_this_method": false}, "notes_on_the_results": {"notes": ["Every transition is moved up by 1.14 eV, which makes the least direct gap 1.76 eV, as in HSE06. The band gap in HSE06 is 1.65 eV, and without phonons nothing is absorbed between the two.", "The transition across r²SCAN+rVV10's least direct gap, at the zone-boundary point k = (0, 1, 0), is forbidden or nearly so: its Kane energy 2|p|²/m is under 0.01 eV. The first transition at that point whose mean Kane energy is 1 eV or more lies 2.13 eV higher.", "Some polarisation reaches 1 per μm at 1.82 eV, and at 2.09 eV all of them do, a spread of 0.27 eV. The first polarisation lies along b and the last perpendicular to the ab plane, 90° apart.", "Up to 9 eV, the mean ε₂, smoothed by 0.1 eV, has peaks of 2.7 at 2.2 eV, 2.6 at 3.0 eV, 5.2 at 5.1 eV and 4.4 at 6.3 eV.", "Light of 589 nm lies above the direct gap, so the index there is the real part of a complex one, which we haven't tested and which can change fast with the wavelength. The mean index doesn't rise from 656 nm to 486, where it is 2.81 and 2.43, so it has no Abbe number.", "Sunlight (AM1.5G) offers 24.1 mA/cm² above the band gap of 1.65 eV, of which a film 500 nm thick on a mirror, with no reflection at its front, absorbs 18.8 by direct transitions. With only the radiative loss of a perfect absorber with that gap, a film's efficiency would be 23.2%. That is as uncertain as the absorption near the edge.", "The shift exceeds the gap that it corrects, so the strength of the absorption near the edge is uncertain. Where that absorption is strong, the index is uncertain too, even at long wavelengths. In a magnet one shift for all transitions is crude, and those within an ion's own shell, which colour many such crystals, are missing. With Pu, spin–orbit coupling could lower the edge by anything from almost nothing to about 1.2 eV, and no value from this spectrum is corrected for that. If p, d or f levels of Pu form a band edge, spin–orbit coupling mixes them, which can brighten a weak or forbidden transition, though not one that parity forbids, and can shrink the spread between polarisations. r²SCAN+rVV10 misplaces the f levels of Pu, so the transitions from or to them are unreliable.", "The remaining notes are on the crystal's structure and ground state.", "The ground state's moments on plutonium are the spins alone, without the orbital moments that spin–orbit coupling brings. The real moments on plutonium, and their order, may be quite different, or they may vanish.", "The magnetic order is undecided, since the lowest states are too close to rank with confidence."]}, "run_times": {"this_property": ["HSE06 single point with band energies, 2 runs (12 atoms, 3×3×3 k-mesh, bands at 6 k-points, spin-polarised): 4.1 to 7.2 min each on 16 vCPUs.", "PBEsol+U single point, 2 runs (12 atoms, 12 k-points, spin-polarised): 10 to 97 s each on 4 vCPUs (Intel Xeon).", "PBEsol+U search for the lowest filling of the orbitals (12 atoms, 12 k-points, spin-polarised, light settings): 4.0 min on 4 vCPUs (Intel Xeon).", "r²SCAN+rVV10 single point with independent-particle optics, 2 runs (12 atoms, 160 k-points, spin-polarised): 2.0 min (1 k-point for the optics, 43 empty bands) and 11 min (80 empty bands, k·p interpolation between the k-points) on 16 vCPUs (Intel Xeon).", "Together these used 6.9 vCPU-hours."]}}